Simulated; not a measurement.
{"formula": "AgCuNi2F8", "space_group": "Cmmm", "property": "Bader charges", "method": {"name": "r²SCAN+U (U = 3 eV on Cu and 2.4 eV on Ni), with Bader's analysis of the density", "program": "our DFT code", "known_error": "In our tests on over 100 crystals, our DFT code's and VASP's mean charges of an element differed by 0.01 e in the median, and by about 0.3 e at most, in perchlorates, where our DFT code's match a calculation with all the electrons."}, "notes": ["A Bader charge is not an oxidation state: in a salt it's usually smaller, and in an alloy it also counts how the atoms share the space.", "Our own script averages the atoms' charges, and gives any maximum of the density on a bond between two like atoms of a non-metal or metalloid to those atoms.", "The remaining notes are on the crystal's structure and ground state.", "r²SCAN+U can choose the wrong magnetic order, or give one to a crystal that really has none.", "Where Cu is beyond divalent, the gap and the moments can be false: r²SCAN with a U gave both to LaCuO₃, whose films are paramagnetic metals (Wang et al., arXiv:2504.07369, 2025)."], "caution": "The crystal's structure or ground state is in some doubt; see the notes after the results.", "structure": {"cell": {"a": 6.66, "b": 6.776, "c": 6.405}, "sites": [["Ag", "2a", 0, 0, 0], ["Cu", "2d", 0, 0, 0.5], ["Ni", "4l", 0, 0.5, 0.2614], ["F", "4i", 0, 0.3142, 0], ["F", "4j", 0, 0.3125, 0.5], ["F", "8o", 0.203, 0, 0.2799]], "relaxed_in": "r²SCAN+U (U = 3 eV on Cu and 2.4 eV on Ni)", "starting_structure": "a calculated one from the Alexandria database"}, "values": {"mean_charges_e": {"Ag": 1.27, "Cu": 1.48, "Ni": 1.52, "F": -0.72}, "mean_basin_volumes_Å3": {"Ag": 14.9, "Cu": 8.5, "Ni": 9.1, "F": 12.9}}, "ground_state": {"method": "r²SCAN+U", "program": "our DFT code", "energy_above_hull_meV_per_atom": 50, "magnetic_order": "ferrimagnetic"}, "notes_on_the_results": {"notes": ["The remaining notes are on the crystal's structure and ground state.", "The crystal has moments on Ag, which has no U, and in our tests on such compounds so narrow a gap in r²SCAN+U was typically a seventh of HSE06's."]}, "run_times": {"this_property": ["Our DFT code, r²SCAN+U single point with Bader charges (12 atoms, 256 k-points, spin-polarised): 72 s on 4 vCPUs (AMD EPYC)."]}}